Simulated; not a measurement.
{"formula": "FeP3O9", "space_group": "P-1", "property": "Bader charges", "method": {"name": "r²SCAN+U (U = 2.5 eV on Fe), with Bader's analysis of the density", "program": "our DFT code", "known_error": "In our tests on over 100 crystals, our DFT code's and VASP's mean charges of an element differed by 0.01 e in the median, and by about 0.3 e at most, in perchlorates, where our DFT code's match a calculation with all the electrons."}, "notes": ["Sites are numbered by element in the order of the structure's list, and are given only where an element's atoms differ by 0.05 e or more.", "A Bader charge is not an oxidation state: in a salt it's usually smaller, and in an alloy it also counts how the atoms share the space.", "Our own script averages the atoms' charges, and gives any maximum of the density on a bond between two like atoms of a non-metal or metalloid to those atoms.", "The remaining notes are on the crystal's structure and ground state.", "In our tests on oxides, the gap in r²SCAN with a U missed measured ones by 0.5 eV on average, and was about as often too wide as too narrow.", "r²SCAN+U can choose the wrong magnetic order, or give one to a crystal that really has none."], "caution": "The crystal's structure or ground state is in some doubt; see the notes after the results.", "structure": {"cell": {"a": 6.509, "b": 6.937, "c": 7.292, "alpha": 74.26, "beta": 86.77, "gamma": 90.62}, "sites": [["Fe", "2i", 0.1472, 0.0992, 0.1376], ["P", "2i", 0.1295, 0.7584, 0.5473], ["P", "2i", 0.3349, 0.4029, 0.7595], ["P", "2i", 0.3522, 0.9825, 0.7722], ["O", "2i", 0.0579, 0.2372, 0.325], ["O", "2i", 0.1096, 0.8362, 0.3377], ["O", "2i", 0.1695, 0.9373, 0.9193], ["O", "2i", 0.1767, 0.3344, 0.9258], ["O", "2i", 0.2103, 0.5407, 0.5867], ["O", "2i", 0.3093, 0.8886, 0.6033], ["O", "2i", 0.3644, 0.213, 0.6692], ["O", "2i", 0.4463, 0.0881, 0.1534], ["O", "2i", 0.4692, 0.5037, 0.2232]], "relaxed_in": "r²SCAN+U (U = 2.5 eV on Fe)", "starting_structure": "a calculated one from the Alexandria database"}, "values": {"mean_charges_e": {"Fe": 2.08, "P": 3.88, "O": -1.52}, "charges_of_unlike_sites_e": {"P1": 3.9, "P2": 3.83, "P3": 3.9, "O1": -1.48, "O2": -1.5, "O3": -1.51, "O4": -1.46, "O5": -1.59, "O6": -1.6, "O7": -1.59, "O8": -1.5, "O9": -1.48}, "mean_basin_volumes_Å3": {"Fe": 7.6, "P": 2.9, "O": 15.5}}, "ground_state": {"method": "r²SCAN+U", "program": "our DFT code", "energy_above_hull_meV_per_atom": 59, "magnetic_order": "antiferromagnetic"}, "notes_on_the_results": {"notes": ["The remaining notes are on the crystal's structure and ground state.", "The crystal lies 59 meV per atom above another structure of this formula, a measured one (COD 1520966) in space group Cc."]}, "run_times": {"this_property": ["Our DFT code, r²SCAN+U single point with Bader charges (52 atoms, 72 k-points, spin-polarised): 1.9 min on 16 vCPUs (AMD EPYC)."]}}